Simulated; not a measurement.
{"formula": "Ca5La", "space_group": "P-6m2", "property": "phonon-limited electrical resistivity", "method": {"name": "An attempt at harmonic phonons and their coupling to the electrons by linear response in r²SCAN, without spin–orbit coupling", "program": "dft", "known_error": "In our tests, several metals that have been made had an imaginary phonon in PBEsol, and of the 48 that didn't, three had one in r²SCAN."}, "notes": ["The run wasn't on the structure given, but on the one to which it relaxes again in r²SCAN without moments.", "The remaining notes are on the crystal's structure and ground state.", "r²SCAN can give a metal moments that are too large, or that the real one lacks, and can choose the wrong order."], "structure": {"cell": {"a": 3.918, "c": 19.189}, "sites": [["Ca", "1a", 0, 0, 0], ["Ca", "2g", 0, 0, 0.336], ["Ca", "2h", "1/3", "2/3", 0.1673], ["La", "1d", "1/3", "2/3", 0.5]], "relaxed_in": "r²SCAN", "starting_structure": "a calculated one from the Alexandria database"}, "values": {"resistivity_300K_microohm_cm": null}, "ground_state": {"method": "r²SCAN", "program": "dft", "energy_above_hull_meV_per_atom": 5, "magnetic_order": "antiferromagnetic"}, "notes_on_the_results": {"notes": ["No value is given. The ground state has moments, which a run in PBEsol didn't keep, and this calculation is of the crystal without them.", "In r²SCAN it has an imaginary harmonic phonon, of 2.5i meV at q = (0.33, 0.33, 0) in the reciprocal axes of the cell that is given. The crystal may distort, or be held by its atoms' own motion, or the functional may be wrong. A mode this small can also come from too few k-points. In that phonon, La has 80% of the atoms' mean square displacement and Ca 20%. That displacement is 81% in the plane of a and b and 19% along c. Of the mean square motion between La and its nearest neighbours (Ca and La), 37% is along the bonds and the rest across them."]}, "run_times": {"this_property": ["r²SCAN single point (6 atoms, 72 k-points): 12 s on 4 vCPUs (Intel Xeon).", "r²SCAN relaxation (6 atoms, 200 k-points, 5 steps): 32 s on 4 vCPUs (Intel Xeon).", "r²SCAN relaxation (6 atoms, 507 k-points, 2 steps): 11 s on 16 vCPUs (Intel Xeon).", "r²SCAN DFPT electron–phonon coupling with its ground state, Boltzmann resistivity and Eliashberg equations, stopped early after an imaginary phonon (6 atoms, 243 k-points, 9-point q-mesh): 4.9 min on 16 vCPUs (Intel Xeon).", "Together these used 85 vCPU-minutes."]}}